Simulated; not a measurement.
{"fragment": "AlH(acac)", "formula": "AlC5H8O2", "abbreviations": {"acac": "acetylacetonate, C5H7O2"}, "face": "Ni₂Al₃(10-11)", "about": "Part of a network of reactions for the thermal atomic layer deposition of Ni2Al3 on itself. The slab was cut from the crystal at rev-vdW-DF2's lattice (a = 4.023, c = 4.895 Å), and is 8.5 Å thick, with its lowest 56% of atoms held and Al outermost. In rev-vdW-DF2 it had the lowest surface energy of 27 endings of 9 low-index faces that aren't polar, each in its smallest cell, at chemical potentials midway between those of the film's equilibria with its two neighbouring solids. In rev-vdW-DF2's tests of this slab with Cl, CO and an adatom, a finer k-mesh than the energies' moved an energy of adsorption by up to 0.01 eV (0.9%), a wider cell (where the site was the same) by 0.01 eV (0.9%), and more held layers by 0.04 eV (2.9%), where the percentages are of those energies' mean size.", "method": "Plane-wave PAW DFT. rev-vdW-DF2 made the structures and vibrations, from starts that learned potentials proposed, and r²SCAN+rVV10, optB88-vdW and RPBE are single points on those structures. optB88-vdW is close kin to rev-vdW-DF2, so their agreement shows little, and RPBE has no dispersion, so it binds large fragments too weakly. A star marks what is adsorbed. Each fragment is alone in its cell on a clean face, where a film that grows is crowded and rough. Energies are electronic, with no zero-point energy unless they say so. The slab is Al60Ni30, with its lowest 50 atoms held, in a cell of 1.21 nm² by 25 Å, with a dipole correction. Its k-mesh is 2×2 shifted for structures and 3×3 for energies, which are extrapolated from a Gaussian smearing of 0.2 eV. Each energy had a search for lower electronic states. rev-vdW-DF2's also tested for a magnet, and the other methods have spin only where it found one. Free molecules and solids were relaxed in rev-vdW-DF2 too, in cells and meshes of their own, and each method has one cutoff for them and the slab. Atoms count as bonded within 1.22 times the sum of their covalent radii plus 0.1 Å, and hollows of different stacking aren't told apart. Wavenumbers are with the slab held still, so by the reduced mass the stretch of a bond to one of its atoms is too low, by up to about half where that atom is much the lighter.", "search": "The learned potential PET-MAD relaxed 112 starts, which were made by docking it at random sites. It then tried 96 changes to the lowest. Another learned potential relaxed 144 more starts. DFT relaxed 5 of the proposed structures.", "known_errors": ["Against 9 binding energies of H, O and small molecules on Ru, Rh and Ir, derived from measurements, the mean absolute error was 0.33 eV (29% of the mean size) in rev-vdW-DF2, 0.49 (43%) in r²SCAN+rVV10, 0.33 (29%) in optB88-vdW and 0.29 (25%) in RPBE. In rev-vdW-DF2, all of them were too strong. RPBE's error is mostly that of NH₃ and two alkanes, which it binds too weakly or not at all. In rev-vdW-DF2, 7 differences between them of over 0.2 eV (0.61 on average) were 25% off, and 100% had the right sign. So rev-vdW-DF2 missed our pass mark (0.2 eV and 25%, with differences under 50% off and 85% right in sign). Trends between faces are barely tested. No measured case had a halogen, a precursor or a large ligand, or was on Mo or a compound.", "In all 26 whole reactions that were checked against tabulated enthalpies (of metal halides, carbonyls and RuO₄), all four methods put the way from the gaseous precursor to the film too far uphill, by a mean 1.6 to 1.9 eV a molecule (47% to 57% of the mean size). Their spread doesn't show this error, and how it's shared among the steps is unknown.", "A random 75 early fragments were searched again, about three times as hard and from another seed. In rev-vdW-DF2 that found a state over 0.1 eV lower (3% of a mean formation energy) in 6 of them, by at most 0.8 eV. The larger ones among them had had about 50 to 65 starts on PET-MAD, where later ones have 112."], "first_starts_that_became_something_else_on_PET-MAD": {"Al(acac)* + H*": 11, "Al(Hacac)*": 1, "AlH(cyclo[C(CH3)(O)C(CH3)(O)CH])*": 1, "AlHO(CH3CCHC(CH3)O)*": 1}, "formation_energy_eV": {"reaction": "Al(solid) + 5 CH4(g) + 2 H2O(g) → AlH(acac)* + 8 H2(g)", "rev-vdW-DF2": 1.64, "r²SCAN+rVV10": 2.18, "optB88-vdW": 1.18, "RPBE": 3.98, "range": "2.80 eV, 125% of their mean size (1.00 eV without RPBE)", "signs": "agree"}, "in_rev-vdW-DF2": {"bonded": "Al to 2 Al; O to 1 Al (×2); C to 1 Al", "bonds_to_the_slab_Å": {"Al1–Al(s)": [2.72, 2.83], "O7–Al(s)": [1.9], "C10–Al(s)": [2.14], "O15–Al(s)": [1.87]}, "own_bonds_Å": {"C2–C6": 1.49, "Al1–O7": 1.91, "C6–O7": 1.42, "C6–C8": 1.35, "C8–C10": 1.48, "C10–C11": 1.52, "Al1–O15": 1.86, "C10–O15": 1.5, "Al1–H16": 1.59}, "bader_charge_e": -1.59, "bader_charges_e": {"Al1": 1.69, "C2": 0.04, "C6": 0.36, "O7": -1.45, "C8": -0.05, "C10": -0.12, "C11": 0.03, "O15": -1.43}, "work_function_eV": {"clean": 3.87, "with_it": 3.83}, "largest_move_of_a_slab_atom_Å": 0.45, "poses_and_their_eV_above_it_on_the_structures_mesh": [["Al to 2 Al; O to 1 Al (×2); C to 1 Al", 0.0], ["Al to 3 Al; C to 1 Al; O to 1 Al (×2)", 0.13], ["Al to 3 Al; C to 1 Al; O to 1 Al (×2)", 0.15], ["Al to 4 Al and 1 Ni; O to 1 Al (×2); C to 1 Al", 0.25]], "structure_Å": "Al1 0.00 0.00 2.33; C2 -1.52 -3.36 3.54; H3 -2.43 -3.61 4.10; H4 -1.25 -4.21 2.89; H5 -0.69 -3.23 4.26; C6 -1.70 -2.12 2.74; O7 -0.56 -1.79 1.97; C8 -2.78 -1.31 2.78; H9 -3.61 -1.65 3.40; C10 -2.99 0.01 2.13; C11 -3.67 0.99 3.07; H12 -3.07 1.16 3.98; H13 -4.66 0.61 3.37; H14 -3.82 1.97 2.58; O15 -1.66 0.60 1.76; H16 0.27 0.06 3.91; Al(s) 1.35 1.11 0.25; Al(s) -1.30 0.74 -0.06; Al(s) -0.71 -2.29 0.14; Al(s) -4.00 -0.22 0.26"}, "run_times": ["a search for a fragment's poses with the learned potential PET-MAD (106 atoms): 903 s on 16 vCPUs (AMD EPYC).", "relaxations with a learned potential, and not DFT (106 atoms): 32 s on one shared H100.", "rev-vdW-DF2 relaxation of a slab, 6 runs (90 to 106 atoms): 31 to 464 s each on 16 vCPUs (AMD EPYC, Intel Xeon).", "rev-vdW-DF2 single point on a slab, with a search for lower electronic states, 3 runs (90 to 106 atoms): 43 to 650 s each on 16 vCPUs (Intel Xeon).", "r²SCAN+rVV10 single point on a slab, with a search for lower electronic states, 2 runs (90 to 106 atoms): 135 to 377 s each on 16 vCPUs (AMD EPYC, Intel Xeon).", "optB88-vdW single point on a slab, with a search for lower electronic states, 2 runs (90 to 106 atoms): 32 to 125 s each on 16 vCPUs (AMD EPYC, Intel Xeon).", "RPBE single point on a slab, with a search for lower electronic states, 2 runs (90 to 106 atoms): 42 to 45 s each on 16 vCPUs (AMD EPYC).", "rev-vdW-DF2 force constants of an adsorbate by finite differences in the DFT code, 3 runs (106 atoms): 776 to 1,436 s each on 16 vCPUs (Intel Xeon)."]}